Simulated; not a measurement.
{"formula": "Y3CuAg", "space_group": "Cmcm", "property": "Bader charges", "method": {"name": "r²SCAN, with Bader's analysis of an all-electron density by linearised augmented plane waves (LAPW), on the structure that was relaxed by PAW", "program": "The DFT code, after a first analysis in the DFT code", "known_error": "LAPW is used since a first analysis by PAW showed a very flat density between the atoms. There a small change of the density can create, remove or multiply the electrons outside the atoms, and the DFT code warns that even a small error or strain can change an atom's charge by over 1 e. We give no figure for LAPW's own error, and these values are for one functional, one volume and one k-mesh, and for its default basis. A larger basis can still change or remove a faint maximum."}, "notes": ["Sites are numbered by element in the order of the structure's list, and are given only where an element's atoms differ by 0.05 e or more.", "A Bader charge is not an oxidation state: in a salt it's usually smaller, and in an alloy it also counts how the atoms share the space.", "Our own script averages the atoms' charges, and gives any maximum of the density on a bond between two like atoms of a non-metal or metalloid to those atoms.", "Electrons between the atoms, as in an electride, count as an atom's unless the density has a maximum there.", "The remaining notes are on the crystal's structure and ground state.", "r²SCAN can give a metal moments that are too large, or that the real one lacks, and can choose the wrong order."], "structure": {"cell": {"a": 5.045, "b": 19.359, "c": 5.039}, "sites": [["Y", "4c", 0, 0.0679, 0.25], ["Y", "4c", 0, 0.2502, 0.25], ["Y", "4c", 0, 0.4324, 0.25], ["Cu", "4c", 0, 0.6574, 0.25], ["Ag", "4c", 0, 0.842, 0.25]], "relaxed_in": "r²SCAN", "starting_structure": "a calculated one from the Alexandria database"}, "values": {"mean_charges_e": {"Y": 1.2, "Cu": -1.6, "Ag": -1.79}, "charges_of_unlike_sites_e": {"Y1": 1.01, "Y2": 1.57, "Y3": 1.0}, "mean_basin_volumes_Å3": {"Y": 20.7, "Cu": 27.7, "Ag": 31.3}, "electrons_outside_the_atoms_per_formula_unit": 0.2}, "ground_state": {"method": "r²SCAN", "program": "dft", "energy_above_hull_meV_per_atom": 40, "magnetic_order": "antiferromagnetic"}, "notes_on_the_results": {"notes": ["The density has maxima away from the nuclei, whose 0.20 electrons per formula unit belong to no atom.", "Those maxima are faint: on the way to a nearby nucleus the density falls by at most 0.83%. The charges of a formula unit's atoms add up to the electrons outside the atoms, and so depend on them too.", "Without the faint maxima, the charge of one of Y's sites would be about 0.10 e lower, by a rough estimate that shares each maximum equally among its nearest atoms.", "No other run in this record confirms LAPW's figures.", "The LAPW run was spin-polarised, and its cell of 20 atoms ended with an absolute magnetisation of 5.16 μB, for the first analysis's 5.15."]}, "run_times": {"this_property": ["r²SCAN single point with Bader charges (20 atoms, 192 k-points, spin-polarised): 2.6 min on 16 vCPUs (AMD EPYC).", "r²SCAN all-electron LAPW single point with Bader charges (20 atoms, 192 k-points, spin-polarised): 5.7 min on 16 vCPUs (Intel Xeon).", "Together these used 2.2 vCPU-hours."]}}